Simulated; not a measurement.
{"formula": "NaFeF3", "space_group": "Cmcm", "property": "effective masses", "method": {"name": "r²SCAN+U without spin–orbit coupling or phonons, as the bare bands' conductivity masses, averaged over each edge's carriers at 300 K", "program": "The DFT code and BoltzTraP2 26.3.1"}, "notes": ["A carrier's mass is the harmonic mean over directions.", "The distance to the next band is the least at one k-point, among the states within 0.1 eV of the edge.", "The moments are held in their order, which a real crystal may have lost at 300 K. Another order, even of nearly the same energy, can halve or double a heavy mass.", "Values are capped at 50 mₑ. A heavier mass is only rough, and the interpolation's noise can make it far too light.", "These masses can depend strongly on the U, and with the same U two codes differed by a quarter in one of our tests. Real carriers in such a crystal may hop as small polarons, which are left out.", "Coordinates of k are in the reciprocal axes of the conventional cell.", "The remaining notes are on the crystal's structure and ground state.", "The measured crystal that matches it was made under high pressure, and may be only metastable at normal pressure.", "In our tests on five chlorides and bromides, the gap in r²SCAN with a U was up to 1.5 eV too narrow. We have tested no fluoride, whose gap may be several eV too narrow.", "r²SCAN+U can choose the wrong magnetic order, or give one to a crystal that really has none."], "caution": "Some of these results are doubtful; see the notes after them.", "structure": {"cell": {"a": 3.123, "b": 10.176, "c": 7.372}, "sites": [["Na", "4c", 0, 0.25, 0.25], ["Fe", "4a", 0, 0, 0], ["F", "4c", 0, 0.9159, 0.25], ["F", "8f", 0, 0.3684, 0.5588]], "relaxed_in": "r²SCAN+U (U = 2.5 eV on Fe)", "starting_structure": "a measured one from the Crystallography Open Database"}, "values": {"electron_mass_mₑ": 0.59, "electron_masses_by_direction_mₑ": {"along a": 0.56, "along b": 0.58, "along c": 0.64}, "electron_density_of_states_mass_mₑ": 0.58, "effective_density_of_conduction_states_at_300_K_per_cm3": 1.1e+19, "conduction_bottom_at": "Γ", "distance_to_the_next_conduction_band_of_its_spin_eV": 0.35, "hole_mass_mₑ": 24, "hole_masses_by_direction_mₑ": {"along a": 8.0, "along c": "over 50", "along b": "over 50"}, "hole_density_of_states_mass_mₑ": 25, "effective_density_of_valence_states_at_300_K_per_cm3": 3e+21, "valence_top_at": "zone-boundary point k = (0.5, 0.5, 0)", "distance_to_the_next_valence_band_of_its_spin_eV": 1.81}, "ground_state": {"method": "r²SCAN+U", "program": "dft", "energy_above_hull_meV_per_atom": 5, "magnetic_order": "antiferromagnetic"}, "notes_on_the_results": {"notes": ["Holes, whose edge lies at the zone-boundary point k = (0.5, 0.5, 0): 8.03 mₑ along a, 500 along c and 1900 along b, with a harmonic mean of 23.6. Their density-of-states mass, with all bands and valleys, is 24.5 mₑ. At the edge's own wavevector, the next band of its spin lies 1.97 eV lower. Among the states within 0.1 eV of the edge, that vertical distance falls to about 1.81 eV."], "on_the_method": {"known_error": "We have no test on magnets or on bands as narrow as its holes', whose masses depend strongly on the functional and the U, and whose real carriers often hop as small polarons."}}, "run_times": {"this_property": ["r²SCAN+U single point with band energies, 6 runs (10 atoms, 400 k-points, spin-polarised): from 11 s (bands at 1 k-point) to 23 s (bands at 148 k-points) on 16 vCPUs, summing to 95 s.", "BoltzTraP2, band interpolation and Boltzmann transport (10 atoms, 8 bands, 440 irreducible k-points): 9 s on 4 vCPUs (AMD EPYC).", "Together these used 26 vCPU-minutes."]}}